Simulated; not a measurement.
{"formula": "Na2Yb2B2TeO10", "space_group": "P2_1/c", "property": "electric field gradients and quadrupole couplings", "method": {"name": "r²SCAN", "program": "dft", "known_error": "In our tests on 74 crystals, none a known magnet or with a U, 83 quadrupole couplings lay typically 10% from the measured ones, but small ones can be far off, and in four salts with nearly degenerate d orbitals Fe's Mössbauer splittings were mostly 1.6 to 3 times too large."}, "notes": ["The gradients are for atoms at rest. Vzz is the tensor's principal value of largest size. A coupling is the size of eQVzz/h, for the isotope's tabulated quadrupole moment Q (Stone, IAEA, INDC(NDS)-0833, 2021). A site's number counts its element's sites in the structure's order.", "Spin–orbit coupling is left out, which can move the gradients at and beside Yb and Te. In our tests it moved some heavy elements' by next to nothing, and Bi's in Bi₂Se₃ by over half.", "The gradients are those of the magnetic state, whose order, uneven filling of the orbitals or slight distortion can give a site a gradient or an asymmetry that the structure's symmetry forbids. Where it makes a site's atoms differ, the largest is given. An NQR line leaves out the hyperfine field of that order, which would split it.", "The remaining notes are on the crystal's structure and ground state.", "r²SCAN binds trivalent Yb too weakly, by about 0.6 eV for each Yb atom beyond its usual error, and divalent YbCl₂ by 0.4, in our tests against measurement. It also puts Yb's filled 4f levels too high, which narrows the gap of a compound of divalent Yb or closes it.", "Beside the open 4f shell of trivalent Ce, Eu or Yb, the gap in r²SCAN usually opens at the 4f levels, and was 4 to 8 times too narrow in our tests on five oxides.", "With spin–orbit coupling a gap in r²SCAN is usually too narrow, so it needn't be nearer the real one than the gap without.", "r²SCAN can choose the wrong magnetic order, or give one to a crystal that really has none."], "caution": "Some of these results are doubtful; see the notes after them.", "structure": {"cell": {"a": 6.252, "b": 9.85, "c": 6.671, "beta": 103.67}, "sites": [["Na", "4e", 0.4164, 0.1108, 0.8317], ["Yb", "4e", 0.1252, 0.6662, 0.0236], ["B", "4e", 0.3386, 0.1001, 0.372], ["Te", "2a", 0, 0, 0], ["O", "4e", 0.006, 0.1512, 0.8214], ["O", "4e", 0.1628, 0.6166, 0.3637], ["O", "4e", 0.1982, 0.0612, 0.4906], ["O", "4e", 0.2922, 0.0623, 0.1619], ["O", "4e", 0.4777, 0.6725, 0.0527]], "relaxed_in": "r²SCAN", "starting_structure": "a measured one from the Crystallography Open Database"}, "values": {"sites": {"Na": {"Vzz_1e21_V_per_m2": -1.02, "asymmetry": 0.3, "isotope": "23Na", "quadrupole_coupling_size_MHz": 2.57, "highest_NQR_line_MHz": 1.31}, "Yb": {"Vzz_1e21_V_per_m2": null}, "B": {"Vzz_1e21_V_per_m2": 2.68, "asymmetry": 0.41, "Vzz_axis": "at 89° to its shortest bond (to O)", "isotope": "11B", "quadrupole_coupling_size_MHz": 2.63, "highest_NQR_line_MHz": 1.35}, "Te": {"Vzz_1e21_V_per_m2": 15.6, "asymmetry": 0.32}, "O1": {"Vzz_1e21_V_per_m2": 10.6, "asymmetry": 0.11, "isotope": "17O", "quadrupole_coupling_size_MHz": 6.57, "highest_NQR_line_MHz": 1.97}, "O2": {"Vzz_1e21_V_per_m2": 11.7, "asymmetry": 0.16, "isotope": "17O", "quadrupole_coupling_size_MHz": 7.24, "highest_NQR_line_MHz": 2.16}, "O3": {"Vzz_1e21_V_per_m2": -6.0, "asymmetry": 0.75, "isotope": "17O", "quadrupole_coupling_size_MHz": 3.72, "highest_NQR_line_MHz": 1.02}, "O4": {"Vzz_1e21_V_per_m2": 9.59, "asymmetry": 0.45, "isotope": "17O", "quadrupole_coupling_size_MHz": 5.94, "highest_NQR_line_MHz": 1.72}, "O5": {"Vzz_1e21_V_per_m2": -5.42, "asymmetry": 0.84, "isotope": "17O", "quadrupole_coupling_size_MHz": 3.35, "highest_NQR_line_MHz": 0.911}}}, "ground_state": {"method": "r²SCAN", "program": "dft", "energy_above_hull_meV_per_atom": 0, "magnetic_order": "antiferromagnetic"}, "notes_on_the_results": {"notes": ["In 10²¹ V/m², Vzz comes out as −9.95 (asymmetry 0.35) at Yb. That isn't given as a value, since the f shell may be partly filled, and this calculation can't be relied on for which of its orbitals are filled.", "By Löwdin's projections, B's p orbital along the axis of Vzz holds 0.53 electrons, and the two across it 0.64 each on average. These counts move charge from anions to cations, so they compare only between sites with like neighbours, and to about 0.03 electron. In our tests an imbalance of under 0.2 electron followed the gradient poorly.", "Where the asymmetry is near 1, Vzz's sign and axis say little.", "The remaining notes are on the crystal's structure and ground state.", "The ground state's band edges weren't searched for again with spin–orbit coupling, so its gap with that may be too wide."]}, "run_times": {"this_property": ["r²SCAN single point with electric field gradients (34 atoms, 100 k-points, spin-polarised): 5.0 min on 16 vCPUs (AMD EPYC).", "r²SCAN single point (34 atoms, 100 k-points, spin-polarised): 6.3 min on 16 vCPUs (AMD EPYC).", "Together these used 3.0 vCPU-hours."]}}